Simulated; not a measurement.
{"formula": "Ba3CuNb2O9", "space_group": "C2/m", "property": "Bader charges", "method": {"name": "r²SCAN+U (U = 3 eV on Cu), with Bader's analysis of the density", "program": "our DFT code", "known_error": "In our tests on over 100 crystals, our DFT code's and VASP's mean charges of an element differed by 0.01 e in the median, and by about 0.3 e at most, in perchlorates, where our DFT code's match a calculation with all the electrons."}, "notes": ["Sites are numbered by element in the order of the structure's list, and are given only where an element's atoms differ by 0.05 e or more.", "A Bader charge is not an oxidation state: in a salt it's usually smaller, and in an alloy it also counts how the atoms share the space.", "Our own script averages the atoms' charges, and gives any maximum of the density on a bond between two like atoms of a non-metal or metalloid to those atoms.", "The remaining notes are on the crystal's structure and ground state.", "In our tests on ten oxides and oxychlorides of divalent Cu, the gap in r²SCAN with a U missed measured ones by 0.4 eV on average, and was from 1.0 too narrow to 0.4 too wide.", "r²SCAN+U can choose the wrong magnetic order, or give one to a crystal that really has none.", "With a U, an order of the d orbitals can distort a crystal far more than it really does."], "structure": {"cell": {"a": 10.232, "b": 5.674, "c": 7.125, "beta": 93.56}, "sites": [["Ba", "2a", 0, 0, 0], ["Ba", "4i", 0.3307, 0, 0.6645], ["Cu", "2c", 0, 0, 0.5], ["Nb", "4i", 0.3384, 0, 0.1773], ["O", "2b", 0, 0.5, 0], ["O", "4e", 0.25, 0.25, 0], ["O", "4i", 0.1885, 0, 0.3193], ["O", "8j", 0.0768, 0.251, 0.6739]], "relaxed_in": "r²SCAN+U (U = 3 eV on Cu)", "starting_structure": "a calculated one from the Alexandria database"}, "values": {"mean_charges_e": {"Ba": 1.6, "Cu": 1.27, "Nb": 2.8, "O": -1.3}, "charges_of_unlike_sites_e": {"O1": -1.38, "O2": -1.34, "O3": -1.27, "O4": -1.27}, "mean_basin_volumes_Å3": {"Ba": 21.5, "Cu": 9.2, "Nb": 8.9, "O": 12.8}}, "ground_state": {"method": "r²SCAN+U", "program": "our DFT code", "energy_above_hull_meV_per_atom": 0, "magnetic_order": "antiferromagnetic"}, "notes_on_the_results": {"notes": ["The remaining notes are on the crystal's structure and ground state.", "The crystal's relaxation began in space group P-3m1 with 15 atoms in the primitive cell, and didn't keep that symmetry."]}, "run_times": {"this_property": ["Our DFT code, r²SCAN+U single point with Bader charges (30 atoms, 120 k-points, spin-polarised): 4.2 min on 16 vCPUs (Intel Xeon)."]}}